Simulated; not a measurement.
{"formula": "Tl6SeI4", "space_group": "P4/mnc", "property": "Bader charges", "method": {"name": "r²SCAN+rVV10, with Bader's analysis of the density", "program": "our DFT code", "known_error": "In our tests on over 100 crystals, our DFT code's and VASP's mean charges of an element differed by 0.01 e in the median, and by about 0.3 e at most, in perchlorates, where our DFT code's match a calculation with all the electrons."}, "notes": ["A Bader charge is not an oxidation state: in a salt it's usually smaller, and in an alloy it also counts how the atoms share the space.", "Our own script averages the atoms' charges, and gives any maximum of the density on a bond between two like atoms of a non-metal or metalloid to those atoms.", "The values leave out spin–orbit coupling.", "The remaining notes are on the crystal's structure and ground state.", "Without spin–orbit coupling, the gap in r²SCAN+rVV10 of a halide of Tl or Pb is typically about 10% too narrow.", "With spin–orbit coupling a gap in r²SCAN+rVV10 is usually too narrow, so it needn't be nearer the real one than the gap without."], "caution": "The crystal's structure or ground state is in some doubt; see the notes after the results.", "structure": {"cell": {"a": 9.126, "c": 9.696}, "sites": [["Tl", "4e", 0, 0, 0.3064], ["Tl", "8h", 0.1106, 0.3181, 0], ["Se", "2a", 0, 0, 0], ["I", "8g", 0.1632, 0.6632, 0.25]], "relaxed_in": "r²SCAN+rVV10", "starting_structure": "a measured one from the Crystallography Open Database"}, "values": {"mean_charges_e": {"Tl": 0.54, "Se": -0.9, "I": -0.58}, "mean_basin_volumes_Å3": {"Tl": 32.6, "Se": 30.3, "I": 44.5}}, "ground_state": {"method": "r²SCAN+rVV10", "program": "our DFT code", "energy_above_hull_meV_per_atom": 0, "magnetic_order": "none"}, "notes_on_the_results": {"notes": ["The remaining notes are on the crystal's structure and ground state.", "The ground state's band edges weren't searched for again with spin–orbit coupling, so its gap with that may be too wide."]}, "run_times": {"this_property": ["Our DFT code, r²SCAN+rVV10 single point with Bader charges (22 atoms, 54 k-points): 23 s on 16 vCPUs (AMD EPYC)."]}}